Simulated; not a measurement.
{"formula": "MoFeRh6", "space_group": "P4/mmm", "property": "Bader charges", "method": {"name": "r²SCAN, with Bader's analysis of the density", "program": "our DFT code", "known_error": "In our tests on over 100 crystals, our DFT code's and VASP's mean charges of an element differed by 0.01 e in the median, and by about 0.3 e at most, in perchlorates, where our DFT code's match a calculation with all the electrons."}, "notes": ["A Bader charge is not an oxidation state: in a salt it's usually smaller, and in an alloy it also counts how the atoms share the space.", "Our own script averages the atoms' charges, and gives any maximum of the density on a bond between two like atoms of a non-metal or metalloid to those atoms.", "Electrons between the atoms, as in an electride, count as an atom's unless the density has a maximum there.", "The remaining notes are on the crystal's structure and ground state.", "r²SCAN puts the magnetic metals Cr, Fe and Co too low in energy beside many of their compounds, so one that has been made can seem unstable, most of all where that element is among its competing phases.", "r²SCAN can give a metal moments that are too large, or that the real one lacks, and can choose the wrong order."], "structure": {"cell": {"a": 3.808, "c": 7.601}, "sites": [["Mo", "1a", 0, 0, 0], ["Fe", "1b", 0, 0, 0.5], ["Rh", "1c", 0.5, 0.5, 0], ["Rh", "1d", 0.5, 0.5, 0.5], ["Rh", "4i", 0, 0.5, 0.2484]], "relaxed_in": "r²SCAN", "starting_structure": "a calculated one from the Alexandria database"}, "values": {"mean_charges_e": {"Mo": 1.07, "Fe": 0.77, "Rh": -0.31}, "mean_basin_volumes_Å3": {"Mo": 12.2, "Fe": 10.2, "Rh": 14.6}}, "ground_state": {"method": "r²SCAN", "program": "our DFT code", "energy_above_hull_meV_per_atom": 10, "magnetic_order": "antiferromagnetic"}, "run_times": {"this_property": ["Our DFT code, r²SCAN single point with Bader charges (16 atoms, 392 k-points, spin-polarised): 34 s on 16 vCPUs (AMD EPYC)."]}}